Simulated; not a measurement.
{"formula": "Yb2UTaO6", "space_group": "C2/m", "property": "band gap", "method": {"name": "HSE06, without phonons or spin–orbit coupling", "program": "dft", "known_error": "We have no test on such magnets, and in our tests on 44 magnetic insulators of 3d metals HSE06 missed the measured gap by 0.7 eV on average."}, "notes": ["The least direct gap is taken within one spin.", "Spin–orbit coupling, which is left out, splits the 5f bands of uranium, and may change this gap markedly.", "HSE06's band edges were sought on its k-mesh, at points where the ground state's bands lie at or near their edges, and where its own levels pointed to a narrower gap. So a place that symmetry doesn't fix is usually taken from those bands, and is only rough.", "HSE06 with spin–orbit coupling isn't set up here for magnets.", "An atomic sphere holds only a third to three quarters of a 4d or 5d ion's spin.", "Coordinates of k are in the reciprocal axes of the conventional cell.", "The remaining notes are on the crystal's structure and ground state.", "r²SCAN binds trivalent Yb too weakly, by about 0.6 eV for each Yb atom beyond its usual error, and divalent YbCl₂ by 0.4, in our tests against measurement.", "r²SCAN+U can choose the wrong magnetic order, or give one to a crystal that really has none."], "caution": "Some of these results are doubtful; see the notes after them.", "values": {"band_gap_eV": 0.48, "gap_type": "between opposite spins", "valence_top_at": "near k = (0.95, 0.48, −0.5)", "conduction_bottom_at": "Γ", "least_direct_gap_eV": 0.88, "least_direct_gap_at": "near k = (0.01, 0.45, −0.5)", "band_gap_with_spin_orbit_eV": null, "sizes_of_the_largest_moments_within_atomic_spheres_μB": {"U": 1.76, "Ta": 0.32}}, "structure": {"cell": {"a": 9.885, "b": 5.832, "c": 5.778, "beta": 124.05}, "sites": [["Yb", "4i", 0.2496, 0, 0.7138], ["U", "2a", 0, 0, 0], ["Ta", "2d", 0, 0.5, 0.5], ["O", "4i", 0.2748, 0, 0.14], ["O", "8j", 0.0762, 0.256, 0.3408]], "relaxed_in": "r²SCAN+U (U = 1 eV on uranium)", "starting_structure": "a calculated one from the Alexandria database"}, "ground_state": {"method": "r²SCAN+U", "program": "dft", "energy_above_hull_meV_per_atom": 283, "band_gap_eV": 0.0, "band_gap_with_spin_orbit_eV": 0.0, "magnetic_order": "ferromagnetic", "kind_of_order_is_decided_in_this_method": false}, "notes_on_the_results": {"notes": ["The valence top is in the majority spin, and the conduction bottom in the other.", "The moments change markedly in HSE06: one on U is 1.76 μB, against 0.23 μB in r²SCAN+U.", "HSE06's run for the gap ends with other moments than the ground state's: the net moment per formula unit goes from 0.95 to 3.00 μB.", "HSE06 can hold up moments and open a false gap in a compound of a 4d or 5d metal that is really a metal, as many ruthenates and molybdates are.", "The remaining notes are on the crystal's structure and ground state.", "Started from a learned potential's guess instead, DFT relaxes the crystal into another form, with space group P-1 and 14.93 Å³ per atom, which is 32 meV per atom lower, and which the energy above the hull doesn't count.", "The magnetic order is undecided, since the lowest states are too close to rank with confidence.", "The magnetic order is in doubt, since the runs that ranked the orders may have filled the orbitals differently.", "r²SCAN puts ytterbium's filled 4f states too high, which often closes a gap, and then makes its magnetic order unreliable. In that functional the crystal's electrons nearly fill whole bands, so the real one may well be a semiconductor.", "Spin–orbit coupling takes the ground state's density of states at the Fermi level from 0.11 to 0.07 per eV per atom.", "Its moment on Yb probably comes from its 4f states lying too high, since divalent Yb has none."]}, "run_times": {"this_property": ["HSE06 single point with band energies, 4 runs (10 atoms, 5×5×5 k-mesh, spin-polarised): from 4.7 min to 26 min (both of those: bands at 8 k-points) on 16 vCPUs, summing to 52 min.", "PBEsol+U single point, with its SCF unconverged (10 atoms, 3×3×3 k-mesh, spin-polarised): 45 s on 4 vCPUs (Intel Xeon).", "PBEsol+U single point, 2 runs (10 atoms, 3×3×3 k-mesh, spin-polarised): 27 s to 2.3 min each on 4 vCPUs (Intel Xeon).", "PBEsol+U search for the lowest filling of the orbitals (10 atoms, 3×3×3 k-mesh, spin-polarised, light settings): 31 s on 4 vCPUs (Intel Xeon).", "Together these used 14 vCPU-hours."]}}